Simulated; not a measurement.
{"material": "amorphous SiO₂/largely crystalline HfO₂ with an oxide layer of 75% Pb and 25% Sr", "family": "dipole layers between amorphous silica and largely crystalline hafnia", "design": {"dopant": "Pb", "codopant": "Sr", "share": 25}, "added_cations_1e14_per_cm2": {"Pb": 5.44, "Sr": 1.81}, "method": "Learned potentials made this structure. NEP89 quenched the two films, and PET-MAD relaxed them, and then, with every mass set to 25 u, melted the middle of the stack at 5000 K, held it at 3200 K for 4.5 ps, cooled it to 1400 K in 9 ps and then to 100 K, and relaxed it. r²SCAN at 500 eV (PAW, Γ point, dipole correction) then relaxed it for up to 12 steps, towards 0.12 eV/Å. Atoms tagged 0 stayed where the potentials put them, and those tagged 2 moved as one body. The undoped stacks' and crystalline oxides' values were calculated beforehand in the DFT code, with the same PAW files. A threshold shift is the vacuum step of a blank, which is the same stack with a layer of HfO₂, less this stack's.", "check_against_measurements": "This method missed its check: for six elements, differences between mean shifts were 0.32 V off, where 0.25 was allowed and predicting no change gives 0.44. That supports a large change's direction, and not its size. The other quantities are unchecked. No measured shift was compared for Pb. Measured with Sr alone, in other stacks: the most negative of five caps of unknown dose (Kirsch et al., Applied Physics Letters, 2008), whose shifts were 0.25 to 0.6 V in size (Sivasubramani et al., VLSI Symposium 2007).", "limits": "There is no silicon channel, gate metal or fixed charge, and the layer was put at the interface by hand. The potentials have no explicit long-range electrostatics. PET-MAD's energies favour large dipoles more than r²SCAN's do, so it probably exaggerates differences between layers. The slab's free faces can set its gap. The melt's height is fixed by an assumed volume for each oxide, which the added thickness mostly repeats.", "note": "This is one small glass. Its step scatters from glass to glass by 0.6 to 1.2 V, depending on the layer, so only the mean of many is a prediction. A state's shares are as the DFT code divides it among the atoms, and another division would give other shares.", "zero_of_the_shifts": "The blank only adds HfO₂ to HfO₂, which should shift nothing, yet its vacuum step lies 0.26 ± 0.05 V from that of the stack with no layer, for an unknown cause. So the zero of these shifts is unsure by about that much, and those from the blank were mostly more negative than the measured ones.", "threshold_shift_of_all_cells_V": {"mean": -1.01, "standard_error": 0.082, "cells": 128, "mean_from_the_stack_with_no_layer": -0.745}, "r2SCAN": {"vacuum_step_hafnia_less_silica_eV": -1.964, "slab_gap_eV": 3.149, "highest_filled_state_shares": {"Si": 0.04, "O": 0.94, "Hf": 0.0, "Pb": 0.0, "Sr": 0.01}, "lowest_empty_state_shares": {"Si": 0.01, "O": 0.36, "Hf": 0.05, "Pb": 0.58, "Sr": 0.0}, "threshold_shift_V": 0.047, "largest_force_left_eV_per_angstrom": 0.103, "dopants": {"Pb": {"effective_coordination_number": 3.87, "oxygen_bond_angstrom": 2.383, "share_of_its_oxygens_on_Si": 0.33, "share_of_its_oxygens_on_Hf": 0.72}, "Sr": {"effective_coordination_number": 5.18, "oxygen_bond_angstrom": 2.492, "share_of_its_oxygens_on_Si": 0.5, "share_of_its_oxygens_on_Hf": 0.67}}, "Si_O_Si_bridges": 44, "oxygens_on_one_Si": 8, "O_O_bonds": 0}, "structure_from_the_learned_potentials": {"cell_angstrom": [10.5, 10.5, 29.0], "elements": "Si Si O O Si O Si O O O O O Si O O O Si O O O O Si O O Si O O O O O Si O O O O O O Si O O Si O O O Si O O O O O O Si O Si O O O Si O Si Si O Si Si Si Si Si O Si O Si O O O O Hf O Hf O O Hf O O Hf Hf Hf O Hf Hf O Hf O O O O O O O O Hf Hf O O O Hf Hf O Hf O O O O O Hf O O Hf Hf O O O Hf O O O O O Hf O O O Hf Hf O O O O Hf Hf Hf O O O O Pb Pb O Pb O O O O Pb Sr Pb Pb O O O Sr", "tags": "1110110010101001010011110011100110001110111001110010000001111010000001102221222211111211211112222121222122122211211222111121112111222122112121211111111111111111", "positions_angstrom": [[0.783, 7.928, 10.153], [9.494, 3.38, 11.387], [1.437, 6.519, 10.193], [8.092, 8.083, 7.495], [0.096, 2.41, 8.77], [8.784, 7.934, 12.621], [3.524, 4.917, 7.52], [3.116, 3.634, 6.576], [1.641, 9.12, 9.397], [4.098, 6.416, 5.028], [4.328, 3.127, 11.049], [0.769, 2.7, 5.599], [3.948, 0.801, 14.281], [2.774, 8.664, 5.998], [2.64, 6.227, 7.161], [7.6, 1.568, 9.455], [5.498, 5.743, 5.661], [0.048, 3.367, 10.089], [1.29, 6.825, 5.073], [4.812, 10.078, 5.592], [4.056, 9.13, 10.618], [4.468, 4.639, 10.372], [10.252, 3.789, 12.699], [3.045, 0.917, 10.178], [6.309, 0.128, 5.786], [5.06, 5.32, 7.167], [4.351, 10.142, 13.197], [4.02, 5.514, 11.632], [3.469, 4.618, 9.102], [6.863, 2.955, 7.23], [2.055, 2.389, 6.555], [5.113, 2.009, 8.87], [4.278, 2.337, 13.928], [10.346, 6.828, 7.414], [1.585, 2.335, 8.114], [8.13, 5.674, 8.508], [0.598, 6.864, 13.685], [8.744, 0.788, 10.278], [5.484, 0.743, 11.157], [6.619, 6.899, 5.604], [10.377, 8.174, 13.006], [10.052, 0.943, 9.292], [6.319, 8.85, 12.052], [3.594, 10.123, 8.027], [2.75, 7.057, 5.767], [8.311, 4.452, 10.947], [5.988, 4.911, 9.91], [8.327, 9.789, 10.723], [6.418, 1.572, 5.027], [9.166, 7.465, 5.173], [0.63, 8.604, 11.655], [3.431, 10.082, 6.421], [10.021, 4.987, 5.662], [7.791, 7.989, 5.887], [2.642, 0.963, 6.057], [6.151, 4.342, 5.053], [6.517, 0.387, 7.372], [5.038, 9.793, 11.761], [4.572, 0.477, 15.771], [3.043, 9.887, 9.544], [4.47, 1.695, 10.313], [9.66, 3.036, 7.582], [7.479, 5.499, 10.021], [9.029, 7.041, 8.334], [10.364, 6.546, 5.803], [6.956, 3.012, 5.597], [6.589, 1.735, 8.257], [8.534, 3.008, 5.2], [9.867, 3.431, 6.008], [8.976, 1.801, 11.545], [7.766, 8.397, 11.434], [7.341, 9.453, 5.334], [5.948, 7.408, 23.967], [8.34, 9.157, 21.959], [3.14, 0.407, 23.914], [0.314, 4.278, 18.529], [5.619, 2.158, 22.156], [9.757, 0.404, 22.445], [5.947, 0.408, 23.967], [3.09, 9.159, 21.957], [0.094, 7.57, 18.433], [1.944, 3.732, 19.607], [0.988, 4.602, 16.66], [3.195, 2.048, 19.768], [8.405, 2.436, 19.812], [7.091, 9.157, 23.544], [4.793, 9.302, 17.828], [0.135, 0.399, 18.327], [4.506, 7.408, 22.44], [9.325, 5.712, 18.374], [5.047, 9.037, 19.736], [9.149, 9.156, 18.165], [7.322, 0.636, 16.173], [5.619, 5.657, 22.155], [3.09, 2.159, 21.958], [0.698, 0.404, 23.97], [3.09, 5.661, 21.958], [7.108, 2.335, 18.184], [8.388, 3.909, 23.919], [7.898, 5.902, 19.796], [1.843, 5.655, 23.545], [5.947, 3.909, 23.968], [0.368, 9.156, 22.157], [6.677, 10.378, 19.277], [7.093, 5.657, 23.545], [1.843, 2.156, 23.545], [0.214, 7.467, 16.465], [7.092, 2.157, 23.545], [0.698, 3.906, 23.973], [3.138, 3.908, 23.913], [9.4, 0.511, 20.175], [4.15, 7.295, 20.235], [8.34, 2.159, 21.96], [5.789, 0.619, 17.42], [1.909, 1.228, 18.533], [3.14, 7.408, 23.916], [9.755, 7.405, 22.445], [4.507, 3.909, 22.441], [4.241, 0.328, 20.346], [9.824, 2.439, 18.286], [9.638, 3.945, 20.336], [3.12, 5.538, 19.786], [0.368, 5.656, 22.158], [1.219, 9.181, 18.626], [1.37, 6.158, 19.087], [6.796, 7.792, 19.941], [0.367, 2.156, 22.16], [5.697, 3.906, 18.517], [4.389, 3.866, 20.268], [10.449, 0.261, 16.377], [0.699, 7.406, 23.97], [1.844, 9.154, 23.544], [9.756, 3.905, 22.446], [9.419, 7.493, 20.269], [8.389, 7.408, 23.919], [8.389, 0.406, 23.917], [2.872, 4.903, 14.46], [8.2, 9.229, 19.9], [4.507, 0.409, 22.442], [1.476, 6.174, 15.443], [5.618, 9.158, 22.154], [4.536, 2.092, 18.247], [8.34, 5.66, 21.96], [7.098, 4.002, 20.077], [4.909, 4.497, 13.458], [5.109, 6.441, 16.517], [7.401, 7.031, 10.606], [8.823, 9.15, 15.771], [5.713, 3.829, 16.376], [2.358, 0.632, 14.596], [10.383, 9.42, 14.038], [9.708, 7.789, 9.613], [3.234, 3.214, 16.082], [1.603, 5.15, 11.991], [0.279, 1.139, 14.18], [7.827, 2.815, 16.046], [3.991, 5.15, 18.01], [6.558, 5.728, 18.316], [2.973, 7.216, 16.095], [2.553, 9.52, 16.538]]}, "structure_after_r2SCAN": {"cell_angstrom": [10.5, 10.5, 29.0], "elements": "Si Si O O Si O Si O O O O O Si O O O Si O O O O Si O O Si O O O O O Si O O O O O O Si O O Si O O O Si O O O O O O Si O Si O O O Si O Si Si O Si Si Si Si Si O Si O Si O O O O Hf O Hf O O Hf O O Hf Hf Hf O Hf Hf O Hf O O O O O O O O Hf Hf O O O Hf Hf O Hf O O O O O Hf O O Hf Hf O O O Hf O O O O O Hf O O O Hf Hf O O O O Hf Hf Hf O O O O Pb Pb O Pb O O O O Pb Sr Pb Pb O O O Sr", "tags": "1110110010101001010011110011100110001110111001110010000001111010000001102221222211111211211112222121222122122211211222111121112111222122112121211111111111111111", "positions_angstrom": [[0.722, 8.01, 10.188], [9.477, 3.399, 11.357], [1.408, 6.621, 10.302], [8.092, 8.083, 7.495], [0.093, 2.402, 8.759], [8.633, 7.938, 12.574], [3.524, 4.917, 7.52], [3.116, 3.634, 6.576], [1.575, 9.178, 9.396], [4.098, 6.416, 5.028], [4.302, 3.134, 11.03], [0.769, 2.7, 5.599], [3.522, 0.813, 14.121], [2.774, 8.664, 5.998], [2.64, 6.227, 7.161], [7.59, 1.605, 9.464], [5.498, 5.743, 5.661], [0.031, 3.366, 10.073], [1.29, 6.825, 5.073], [4.812, 10.078, 5.592], [3.981, 9.148, 10.603], [4.443, 4.651, 10.388], [10.234, 3.782, 12.683], [3.002, 0.945, 10.153], [6.309, 0.128, 5.786], [5.06, 5.32, 7.167], [4.221, 10.168, 13.17], [4.002, 5.504, 11.669], [3.451, 4.65, 9.109], [6.863, 2.955, 7.23], [2.055, 2.389, 6.555], [5.104, 2.004, 8.855], [3.734, 2.372, 13.746], [10.346, 6.828, 7.414], [1.585, 2.335, 8.114], [8.13, 5.674, 8.508], [0.397, 6.903, 13.602], [8.724, 0.792, 10.259], [5.422, 0.764, 11.163], [6.619, 6.899, 5.604], [10.203, 8.24, 12.966], [10.036, 0.938, 9.284], [6.224, 8.885, 12.027], [3.594, 10.123, 8.027], [2.75, 7.057, 5.767], [8.298, 4.478, 10.939], [5.963, 4.901, 9.913], [8.249, 9.805, 10.687], [6.418, 1.572, 5.027], [9.166, 7.465, 5.173], [0.478, 8.742, 11.651], [3.431, 10.082, 6.421], [10.021, 4.987, 5.662], [7.791, 7.989, 5.887], [2.642, 0.963, 6.057], [6.151, 4.342, 5.053], [6.517, 0.387, 7.372], [4.938, 9.824, 11.748], [3.993, 0.623, 15.687], [2.991, 9.915, 9.524], [4.432, 1.713, 10.286], [9.66, 3.036, 7.582], [7.445, 5.506, 10.001], [9.029, 7.041, 8.334], [10.364, 6.546, 5.803], [6.956, 3.012, 5.597], [6.589, 1.735, 8.257], [8.534, 3.008, 5.2], [9.867, 3.431, 6.008], [8.966, 1.806, 11.532], [7.65, 8.419, 11.378], [7.341, 9.453, 5.334], [5.239, 7.478, 23.851], [7.631, 9.227, 21.844], [2.432, 0.477, 23.799], [-0.312, 4.328, 18.4], [4.91, 2.228, 22.04], [9.048, 0.474, 22.329], [5.238, 0.478, 23.852], [2.382, 9.229, 21.842], [-0.549, 7.619, 18.303], [1.297, 3.806, 19.5], [0.44, 4.62, 16.56], [2.545, 2.118, 19.663], [7.753, 2.502, 19.707], [6.383, 9.227, 23.429], [4.156, 9.39, 17.726], [-0.516, 0.453, 18.225], [3.797, 7.478, 22.325], [8.703, 5.755, 18.241], [4.391, 9.098, 19.625], [8.502, 9.204, 18.026], [6.741, 0.654, 16.138], [4.91, 5.727, 22.039], [2.381, 2.229, 21.842], [-0.01, 0.474, 23.855], [2.381, 5.731, 21.842], [6.461, 2.38, 18.108], [7.68, 3.978, 23.803], [7.26, 5.945, 19.651], [1.135, 5.725, 23.43], [5.239, 3.979, 23.853], [-0.34, 9.226, 22.042], [6.024, 10.443, 19.214], [6.384, 5.727, 23.43], [1.134, 2.225, 23.43], [-0.411, 7.456, 16.331], [6.384, 2.226, 23.43], [-0.011, 3.976, 23.858], [2.43, 3.977, 23.798], [8.738, 0.569, 20.067], [3.48, 7.366, 20.13], [7.631, 2.229, 21.845], [5.186, 0.688, 17.353], [1.24, 1.287, 18.476], [2.431, 7.478, 23.801], [9.047, 7.475, 22.33], [3.798, 3.978, 22.325], [3.57, 0.393, 20.24], [9.155, 2.503, 18.16], [8.967, 4.024, 20.218], [2.47, 5.609, 19.661], [-0.341, 5.725, 22.043], [0.564, 9.236, 18.498], [0.724, 6.222, 18.972], [6.142, 7.842, 19.805], [-0.342, 2.226, 22.045], [5.05, 3.976, 18.411], [3.736, 3.942, 20.161], [9.913, 0.35, 16.274], [-0.009, 7.475, 23.854], [1.136, 9.224, 23.429], [9.047, 3.975, 22.33], [8.766, 7.548, 20.147], [7.68, 7.478, 23.804], [7.68, 0.476, 23.802], [2.668, 5.092, 14.577], [7.548, 9.274, 19.769], [3.798, 0.479, 22.327], [1.006, 6.22, 15.431], [4.909, 9.228, 22.039], [3.885, 2.154, 18.154], [7.631, 5.73, 21.845], [6.436, 4.064, 19.97], [4.75, 4.378, 13.528], [4.428, 6.52, 16.346], [7.315, 7.052, 10.549], [8.372, 9.195, 15.585], [5.069, 3.763, 16.272], [1.936, 0.494, 14.233], [10.127, 9.438, 14.043], [9.673, 7.804, 9.613], [2.728, 3.204, 15.942], [1.585, 5.201, 12.031], [-0.116, 1.214, 14.028], [7.277, 2.793, 15.988], [3.368, 5.213, 17.897], [5.951, 5.764, 18.157], [2.347, 7.364, 16.199], [1.932, 9.674, 16.41]]}, "run_times": ["melt and quench of 2 cells with the learned potential PET-MAD, 64 runs (160 atoms): 2,044 to 4,398 s each on 4 vCPUs (AMD EPYC, Intel Xeon).", "r²SCAN relaxation, 128 runs (160 atoms): 132 to 1,260 s each on 16 vCPUs (AMD EPYC, Intel Xeon).", "HSE06 single point, 4 runs (160 atoms): 402 to 963 s each on 16 vCPUs (AMD EPYC, Intel Xeon)."]}